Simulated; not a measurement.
{"formula": "SnTe", "space_group": "Fm-3m", "property": "a calculation that gave no result", "of": "the gap in a hybrid whose exact exchange follows the crystal's screening at every distance", "method": {"name": "a range-separated dielectric-dependent hybrid, starting from the crystal as relaxed in r²SCAN", "program": "dft", "in_general": "DD-RSH-CAM (Chen et al., 2018, Phys. Rev. Materials 2, 073803) has full exact exchange at short range, and at long range a share 1/ε∞, by r²SCAN. Elements beyond Ni bring spin–orbit coupling, except beside some lanthanides. Zero-point motion is omitted. On 37 semiconductors without O or Cu, at measured cells, its mean error was 0.16 eV, and plain HSE06's 0.22. Many oxides' gaps are 0.5 to 1 eV too wide. The DFT code gives the permittivity, the screening and the levels. Our own scripts fit the range, and find the band edges, taking levels between the k-mesh's points from a like hybrid of shorter range."}, "notes": ["Its times may leave out other runs that it had begun."], "structure": {"cell": {"a": 6.37}, "sites": [["Sn", "4a", 0, 0, 0], ["Te", "4b", 0.5, 0.5, 0.5]], "relaxed_in": "r²SCAN", "starting_structure": "a measured one from the Crystallography Open Database"}, "notes_on_the_results": {"notes": ["The electrons settled in a state without a gap in DD-RSH-CAM, although r²SCAN has one, so the result can't be trusted."]}, "run_times": {"this_calculation": ["r²SCAN DFPT permittivity and Born charges with their ground state (2 atoms, 8×8×8 k-mesh, 16×16×16 non-uniform k-mesh for the field's response in a reduced basis): 2.2 min on 4 vCPUs (Intel Xeon).", "RPA@r²SCAN dielectric matrix at one q-point with its ground state (2 atoms, 2×2×2 k-mesh, 580 empty bands, 150 eV screening cutoff): 4 s on 4 vCPUs (Intel Xeon).", "DD-RSH-CAM single point (2 atoms, 6×6×6 k-mesh): 6 s on 16 vCPUs (Intel Xeon).", "DD-RSH-CAM's screened stand-in single point with band energies (2 atoms, 6×6×6 k-mesh, bands at 2 k-points): 8 s on 16 vCPUs (Intel Xeon).", "Together these used 13 vCPU-minutes."]}}